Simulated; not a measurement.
{"formula": "K2CdSb(SH)S3", "space_group": "P-1", "property": "Bader charges", "method": {"name": "r²SCAN+rVV10, with Bader's analysis of the density", "program": "our DFT code", "known_error": "In our tests on over 100 crystals, our DFT code's and VASP's mean charges of an element differed by 0.01 e in the median, and by about 0.3 e at most, in perchlorates, where our DFT code's match a calculation with all the electrons."}, "notes": ["Sites are numbered by element in the order of the structure's list, and are given only where an element's atoms differ by 0.05 e or more.", "A Bader charge is not an oxidation state: in a salt it's usually smaller, and in an alloy it also counts how the atoms share the space.", "Our own script averages the atoms' charges, and gives any maximum of the density on a bond between two like atoms of a non-metal or metalloid to those atoms.", "The values leave out spin–orbit coupling.", "The remaining notes are on the crystal's structure and ground state.", "The gap in r²SCAN+rVV10 is typically 20 to 30% too narrow, by our tests."], "structure": {"cell": {"a": 7.195, "b": 7.477, "c": 8.756, "alpha": 77.16, "beta": 88.62, "gamma": 87.39}, "sites": [["K", "2i", 0.203, 0.1533, 0.0564], ["K", "2i", 0.2613, 0.8798, 0.5741], ["Cd", "2i", 0.2591, 0.6157, 0.2042], ["Sb", "2i", 0.2605, 0.3786, 0.6146], ["H", "2i", 0.3842, 0.6365, 0.8766], ["S", "2i", 0.0012, 0.1841, 0.7065], ["S", "2i", 0.2064, 0.602, 0.9217], ["S", "2i", 0.3133, 0.2923, 0.362], ["S", "2i", 0.4892, 0.1658, 0.7631]], "relaxed_in": "r²SCAN+rVV10", "starting_structure": "a calculated one from the Open Quantum Materials Database"}, "values": {"mean_charges_e": {"K": 0.84, "Cd": 0.89, "Sb": 1.15, "H": -0.05, "S": -0.91}, "charges_of_unlike_sites_e": {"S1": -1.04, "S2": -0.58, "S3": -1.03, "S4": -1.02}, "mean_basin_volumes_Å3": {"K": 21.5, "Cd": 19.9, "Sb": 26.0, "H": 7.5, "S": 33.2}}, "ground_state": {"method": "r²SCAN+rVV10", "program": "our DFT code", "energy_above_hull_meV_per_atom": 0, "magnetic_order": "none"}, "run_times": {"this_property": ["Our DFT code, r²SCAN+rVV10 single point with Bader charges (18 atoms, 90 k-points): 18 s on 16 vCPUs (AMD EPYC)."]}}